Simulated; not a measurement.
{"material": "amorphous SiO₂/largely crystalline HfO₂ with an oxide layer of 50% Ca and 50% Ta", "family": "dipole layers between amorphous silica and largely crystalline hafnia", "design": {"dopant": "Ta", "codopant": "Ca", "share": 50}, "added_cations_1e14_per_cm2": {"Ca": 3.63, "Ta": 3.63}, "method": "Learned potentials made this structure. NEP89 quenched the two films, and PET-MAD relaxed them, and then, with every mass set to 25 u, melted the middle of the stack at 5000 K, held it at 3200 K for 4.5 ps, cooled it to 1400 K in 9 ps and then to 100 K, and relaxed it. r²SCAN at 500 eV (PAW, Γ point, dipole correction) then relaxed it for up to 12 steps, towards 0.12 eV/Å. Atoms tagged 0 stayed where the potentials put them, and those tagged 2 moved as one body. The undoped stacks' and crystalline oxides' values were calculated beforehand in the DFT code, with the same PAW files. A threshold shift is the vacuum step of a blank, which is the same stack with a layer of HfO₂, less this stack's.", "check_against_measurements": "This method missed its check: for six elements, differences between mean shifts were 0.32 V off, where 0.25 was allowed and predicting no change gives 0.44. That supports a large change's direction, and not its size. The other quantities are unchecked. No measured shift was compared for Ca.", "limits": "There is no silicon channel, gate metal or fixed charge, and the layer was put at the interface by hand. The potentials have no explicit long-range electrostatics. PET-MAD's energies favour large dipoles more than r²SCAN's do, so it probably exaggerates differences between layers. The slab's free faces can set its gap. The melt's height is fixed by an assumed volume for each oxide, which the added thickness mostly repeats.", "note": "This is one small glass. Its step scatters from glass to glass by 0.6 to 1.2 V, depending on the layer, so only the mean of many is a prediction. A state's shares are as the DFT code divides it among the atoms, and another division would give other shares.", "zero_of_the_shifts": "The blank only adds HfO₂ to HfO₂, which should shift nothing, yet its vacuum step lies 0.26 ± 0.05 V from that of the stack with no layer, for an unknown cause. So the zero of these shifts is unsure by about that much, and those from the blank were mostly more negative than the measured ones.", "threshold_shift_of_all_cells_V": {"mean": -0.554, "standard_error": 0.076, "cells": 128, "mean_from_the_stack_with_no_layer": -0.289}, "r2SCAN": {"vacuum_step_hafnia_less_silica_eV": -1.102, "slab_gap_eV": 4.123, "highest_filled_state_shares": {"Si": 0.0, "O": 0.95, "Hf": 0.04, "Ca": 0.0, "Ta": 0.0}, "lowest_empty_state_shares": {"Si": 0.01, "O": 0.35, "Hf": 0.06, "Ca": 0.0, "Ta": 0.58}, "threshold_shift_V": -0.524, "largest_force_left_eV_per_angstrom": 0.117, "dopants": {"Ca": {"effective_coordination_number": 5.41, "oxygen_bond_angstrom": 2.351, "share_of_its_oxygens_on_Si": 0.47, "share_of_its_oxygens_on_Hf": 0.59}, "Ta": {"effective_coordination_number": 4.89, "oxygen_bond_angstrom": 1.935, "share_of_its_oxygens_on_Si": 0.28, "share_of_its_oxygens_on_Hf": 0.56}}, "Si_O_Si_bridges": 42, "oxygens_on_one_Si": 12, "O_O_bonds": 0}, "structure_from_the_learned_potentials": {"cell_angstrom": [10.5, 10.5, 29.0], "elements": "Si Si O O Si O O Si O Si Si Si O O O O Si Si O O O O Si O O O O O Si O Si O O O O O Si O Si O Si O O O O O O O O O Si O Si Si Si Si O Si O O O O O Si Si O O O O O O Si O O O O O O Hf O O O O O Hf O O Hf O Hf O O Hf O O O Hf Hf O Hf Hf O O Hf O O O O Hf Hf O Hf Hf Hf O O O O Hf O O O O O O O Hf O Hf Hf O O Hf O O O O Hf Hf Hf O Hf O O O Ca Ta O O O O O Ta O Ca Ca Ta O O Ca O O O O O Ta", "tags": "1001111011100101110100101010010110101001110001111110100011100001001110101122122121122222211111211212222112122221212111122211111121222121212111221111111111111111111111", "positions_angstrom": [[2.907, 4.97, 15.344], [10.06, 7.42, 6.21], [2.42, 7.739, 7.348], [3.877, 8.084, 9.602], [4.369, 6.724, 16.801], [0.606, 3.513, 9.347], [6.33, 5.61, 10.116], [6.4, 3.985, 6.756], [5.626, 10.276, 10.679], [1.978, 0.581, 12.05], [7.964, 2.311, 11.403], [7.18, 6.887, 5.904], [9.618, 8.591, 7.262], [3.627, 0.612, 12.142], [2.889, 2.609, 8.272], [0.641, 9.342, 9.618], [10.161, 4.119, 10.51], [7.453, 4.583, 9.533], [6.654, 5.325, 5.814], [0.316, 5.171, 11.557], [2.307, 5.9, 5.553], [6.117, 7.909, 5.173], [5.073, 4.965, 10.981], [0.992, 3.598, 6.746], [4.245, 4.057, 9.903], [8.722, 7.001, 5.344], [1.869, 7.477, 11.033], [6.251, 1.048, 8.32], [8.091, 9.01, 7.626], [5.464, 4.289, 12.369], [3.432, 8.661, 8.198], [1.808, 0.978, 10.485], [1.185, 9.654, 12.181], [0.709, 1.144, 8.194], [7.107, 3.232, 10.353], [4.889, 4.062, 7.326], [10.052, 6.397, 12.356], [2.571, 5.163, 8.027], [4.986, 8.916, 5.798], [0.622, 7.046, 13.406], [1.514, 0.121, 9.123], [9.846, 7.714, 11.351], [0.806, 8.001, 5.306], [0.138, 6.085, 6.971], [6.625, 2.439, 6.175], [5.565, 10.224, 13.47], [7.924, 0.897, 10.618], [8.803, 5.932, 13.214], [9.492, 2.896, 11.367], [8.965, 5.022, 9.857], [3.463, 7.526, 11.035], [2.778, 10.134, 8.191], [0.68, 8.564, 11.042], [1.266, 2.675, 8.081], [3.678, 4.028, 8.392], [6.469, 0.862, 6.695], [4.025, 6.108, 11.39], [4.823, 9.983, 12.055], [7.99, 2.347, 18.058], [7.447, 4.266, 7.956], [7.717, 10.283, 6.639], [4.834, 8.659, 7.404], [3.55, 8.438, 5.111], [6.83, 0.206, 9.65], [1.484, 5.181, 6.801], [7.299, 7.582, 7.389], [1.513, 1.549, 13.248], [7.671, 9.431, 9.115], [7.317, 2.35, 12.86], [5.354, 0.035, 5.77], [4.129, 8.542, 12.098], [2.321, 7.546, 5.734], [2.623, 7.826, 20.182], [5.159, 0.852, 19.952], [3.72, 4.386, 23.838], [6.165, 7.88, 23.885], [5.993, 0.489, 16.335], [6.485, 6.129, 22.073], [7.602, 0.881, 22.353], [3.078, 6.613, 17.89], [3.764, 6.125, 21.877], [2.657, 9.595, 18.246], [10.408, 7.926, 19.869], [9.019, 9.628, 21.876], [7.602, 4.38, 22.359], [8.973, 7.881, 23.834], [3.719, 0.881, 23.828], [2.353, 7.878, 22.355], [6.16, 0.876, 23.878], [1.395, 4.282, 18.487], [5.49, 9.486, 18.345], [10.438, 0.986, 19.786], [9.271, 9.736, 19.79], [0.022, 2.923, 15.051], [8.966, 0.883, 23.83], [7.925, 7.939, 20.25], [1.373, 7.918, 18.476], [10.267, 6.128, 23.462], [5.257, 7.8, 20.098], [2.354, 4.38, 22.359], [5.018, 9.626, 23.457], [6.484, 2.631, 22.071], [1.239, 9.629, 22.075], [6.774, 7.944, 18.62], [10.438, 9.49, 14.694], [6.164, 4.376, 23.889], [0.388, 6.04, 18.206], [9.012, 2.634, 21.877], [5.016, 6.127, 23.465], [2.35, 0.88, 22.357], [3.763, 2.636, 21.878], [9.356, 6.048, 19.777], [7.605, 7.878, 22.358], [4.16, 2.637, 19.732], [1.234, 6.128, 22.068], [8.051, 9.624, 18.169], [2.002, 4.108, 16.412], [5.526, 6.408, 17.934], [9.13, 2.644, 19.758], [8.971, 4.386, 23.835], [3.766, 9.626, 21.872], [1.233, 2.629, 22.068], [2.646, 0.736, 20.235], [2.803, 9.296, 14.609], [2.583, 4.638, 20.089], [10.446, 4.258, 19.956], [1.522, 0.806, 18.481], [8.158, 6.302, 18.192], [10.266, 9.628, 23.464], [4.116, 6.153, 19.807], [0.915, 7.876, 23.885], [0.909, 0.88, 23.886], [5.015, 2.629, 23.464], [5.114, 4.45, 19.866], [0.914, 4.376, 23.885], [7.952, 4.36, 20.166], [3.722, 7.879, 23.827], [4.063, 9.591, 19.8], [10.264, 2.629, 23.462], [4.687, 10.025, 15.278], [5.336, 2.528, 18.108], [6.446, 0.858, 18.258], [6.489, 9.627, 22.065], [9.012, 6.131, 21.876], [4.702, 8.096, 16.067], [7.344, 4.464, 13.646], [9.228, 2.584, 16.347], [2.981, 3.818, 14.199], [8.847, 0.757, 16.026], [1.443, 1.125, 16.439], [2.545, 2.568, 18.504], [8.329, 8.118, 16.029], [9.498, 9.465, 16.327], [8.134, 4.064, 15.919], [6.657, 4.351, 18.138], [4.9, 2.339, 13.261], [1.947, 2.231, 15.008], [0.087, 9.691, 18.036], [3.671, 1.352, 15.0], [9.363, 6.145, 16.2], [4.413, 5.328, 15.922], [10.396, 2.91, 17.857], [0.58, 7.896, 16.452], [7.893, 0.865, 20.205], [2.359, 6.47, 15.132], [1.382, 8.164, 14.698]]}, "structure_after_r2SCAN": {"cell_angstrom": [10.5, 10.5, 29.0], "elements": "Si Si O O Si O O Si O Si Si Si O O O O Si Si O O O O Si O O O O O Si O Si O O O O O Si O Si O Si O O O O O O O O O Si O Si Si Si Si O Si O O O O O Si Si O O O O O O Si O O O O O O Hf O O O O O Hf O O Hf O Hf O O Hf O O O Hf Hf O Hf Hf O O Hf O O O O Hf Hf O Hf Hf Hf O O O O Hf O O O O O O O Hf O Hf Hf O O Hf O O O O Hf Hf Hf O Hf O O O Ca Ta O O O O O Ta O Ca Ca Ta O O Ca O O O O O Ta", "tags": "1001111011100101110100101010010110101001110001111110100011100001001110101122122121122222211111211212222112122221212111122211111121222121212111221111111111111111111111", "positions_angstrom": [[3.448, 5.131, 15.035], [10.06, 7.42, 6.21], [2.42, 7.739, 7.348], [3.83, 8.079, 9.609], [5.072, 6.837, 16.523], [0.648, 3.549, 9.345], [6.356, 5.646, 10.033], [6.4, 3.985, 6.756], [5.663, 10.19, 10.581], [2.116, 0.617, 12.016], [8.033, 2.353, 11.393], [7.18, 6.887, 5.904], [9.618, 8.591, 7.262], [3.753, 0.585, 12.037], [2.889, 2.609, 8.272], [0.698, 9.331, 9.67], [10.199, 4.159, 10.506], [7.497, 4.612, 9.516], [6.654, 5.325, 5.814], [0.319, 5.204, 11.584], [2.307, 5.9, 5.553], [6.117, 7.909, 5.173], [5.139, 4.983, 10.928], [0.992, 3.598, 6.746], [4.281, 4.049, 9.89], [8.722, 7.001, 5.344], [1.913, 7.454, 11.166], [6.251, 1.048, 8.32], [8.091, 9.01, 7.626], [5.62, 4.34, 12.29], [3.432, 8.661, 8.198], [1.836, 1.0, 10.47], [1.376, 9.66, 12.206], [0.709, 1.144, 8.194], [7.173, 3.26, 10.337], [4.889, 4.062, 7.326], [10.094, 6.405, 12.449], [2.571, 5.163, 8.027], [4.986, 8.916, 5.798], [0.574, 6.928, 13.645], [1.527, 0.128, 9.128], [9.927, 7.77, 11.503], [0.806, 8.001, 5.306], [0.138, 6.085, 6.971], [6.625, 2.439, 6.175], [5.764, 10.266, 13.32], [7.918, 0.925, 10.633], [8.801, 5.948, 13.268], [9.565, 2.9, 11.321], [9.008, 5.056, 9.836], [3.506, 7.509, 11.057], [2.778, 10.134, 8.191], [0.757, 8.579, 11.105], [1.266, 2.675, 8.081], [3.678, 4.028, 8.392], [6.469, 0.862, 6.695], [4.062, 6.085, 11.36], [4.926, 9.941, 11.988], [8.63, 2.459, 17.889], [7.447, 4.266, 7.956], [7.717, 10.283, 6.639], [4.834, 8.659, 7.404], [3.55, 8.438, 5.111], [6.872, 0.214, 9.632], [1.484, 5.181, 6.801], [7.299, 7.582, 7.389], [1.747, 1.654, 13.176], [7.744, 9.454, 9.116], [7.42, 2.419, 12.86], [5.354, 0.035, 5.77], [4.213, 8.512, 12.104], [2.321, 7.546, 5.734], [3.396, 8.017, 19.936], [5.889, 1.024, 19.634], [4.514, 4.564, 23.613], [6.96, 8.058, 23.66], [6.429, 0.716, 16.046], [7.279, 6.306, 21.848], [8.396, 1.059, 22.128], [3.832, 6.756, 17.641], [4.558, 6.303, 21.652], [3.418, 9.777, 17.946], [11.177, 8.157, 19.694], [9.813, 9.806, 21.652], [8.397, 4.558, 22.134], [9.767, 8.059, 23.609], [4.513, 1.059, 23.604], [3.148, 8.056, 22.13], [6.955, 1.054, 23.653], [2.082, 4.447, 18.306], [6.214, 9.609, 18.032], [11.19, 1.207, 19.501], [9.996, 9.953, 19.598], [0.481, 3.301, 14.826], [9.761, 1.061, 23.605], [8.681, 8.142, 19.97], [2.092, 8.094, 18.279], [11.061, 6.306, 23.237], [6.034, 7.927, 19.774], [3.148, 4.558, 22.134], [5.813, 9.804, 23.232], [7.278, 2.809, 21.846], [2.033, 9.807, 21.85], [7.595, 8.103, 18.263], [10.777, 9.532, 14.542], [6.958, 4.554, 23.664], [1.231, 6.25, 18.152], [9.807, 2.812, 21.652], [5.81, 6.305, 23.24], [3.145, 1.058, 22.133], [4.558, 2.814, 21.654], [10.14, 6.233, 19.562], [8.399, 8.056, 22.134], [4.854, 2.836, 19.477], [2.029, 6.306, 21.843], [8.741, 9.936, 17.997], [2.595, 4.32, 16.183], [6.324, 6.552, 17.532], [9.839, 2.841, 19.552], [9.765, 4.564, 23.61], [4.561, 9.804, 21.648], [2.028, 2.807, 21.843], [3.403, 0.892, 19.998], [3.122, 9.443, 14.635], [3.374, 4.742, 19.868], [11.222, 4.419, 19.83], [2.253, 0.943, 18.262], [8.949, 6.424, 17.975], [11.06, 9.806, 23.239], [4.872, 6.315, 19.579], [1.71, 8.054, 23.66], [1.704, 1.058, 23.662], [5.81, 2.807, 23.239], [5.88, 4.633, 19.643], [1.708, 4.554, 23.66], [8.71, 4.545, 19.955], [4.517, 8.057, 23.602], [4.838, 9.733, 19.537], [11.059, 2.807, 23.237], [5.049, 10.151, 15.189], [5.986, 2.76, 17.838], [7.057, 1.044, 17.903], [7.284, 9.805, 21.84], [9.807, 6.309, 21.652], [5.282, 8.203, 15.742], [7.295, 4.508, 13.777], [9.788, 2.783, 16.173], [3.428, 3.928, 13.94], [9.408, 0.933, 15.849], [1.718, 1.465, 16.322], [3.218, 2.718, 18.239], [8.74, 8.312, 16.114], [10.015, 9.648, 16.24], [8.564, 4.16, 15.778], [7.418, 4.526, 17.967], [5.099, 2.321, 13.028], [2.326, 2.47, 14.846], [0.787, 9.84, 17.809], [3.976, 1.477, 14.885], [9.699, 6.29, 15.609], [4.988, 5.481, 15.561], [10.885, 3.379, 17.635], [1.104, 7.963, 16.281], [8.693, 1.061, 20.058], [2.89, 6.598, 14.683], [1.763, 8.226, 14.536]]}, "run_times": ["melt and quench of 2 cells with the learned potential PET-MAD, 64 runs (166 atoms): 2,098 to 5,606 s each on 4 vCPUs (AMD EPYC, Intel Xeon).", "r²SCAN relaxation, 128 runs (166 atoms): 123 to 838 s each on 16 vCPUs (AMD EPYC, Intel Xeon).", "HSE06 single point, 4 runs (166 atoms): 647 to 908 s each on 16 vCPUs (AMD EPYC, Intel Xeon)."]}